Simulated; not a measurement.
{"formula": "BaAl2O(BO3)2", "space_group": "R32", "property": "effective masses", "method": {"name": "r²SCAN without spin–orbit coupling or phonons, as the bare bands' conductivity masses, averaged over each edge's carriers at 300 K", "program": "The DFT code and BoltzTraP2 26.3.1"}, "notes": ["A carrier's mass is the harmonic mean over directions.", "The distance to the next band is the least at one k-point, among the states within 0.1 eV of the edge.", "Coordinates of k are in the reciprocal axes of the conventional cell.", "The remaining notes are on the crystal's structure and ground state.", "The gap in r²SCAN is typically 20 to 30% too narrow, by our tests."], "caution": "Some of these results are doubtful; see the notes after them.", "values": {"electron_mass_mₑ": 0.55, "electron_masses_by_direction_mₑ": {"in the ab plane": 0.56, "along c": 0.53}, "electron_density_of_states_mass_mₑ": 0.54, "effective_density_of_conduction_states_at_300_K_per_cm3": 1e+19, "conduction_bottom_at": "Γ", "distance_to_the_next_conduction_band_eV": 1.47, "hole_mass_mₑ": 7.4, "hole_masses_by_direction_mₑ": {"in the ab plane": 13, "along c": 4.0}, "hole_density_of_states_mass_mₑ": 17, "effective_density_of_valence_states_at_300_K_per_cm3": 1.8e+21, "valence_top_at": "near k = (0.19, 0, 0.16)", "distance_to_the_next_valence_band_eV": 0.0}, "structure": {"cell": {"a": 5.022, "c": 24.523}, "sites": [["Ba", "3a", 0, 0, 0], ["Al", "6c", 0, 0, 0.4315], ["B", "6c", 0, 0, 0.2632], ["O", "3b", 0, 0, 0.5], ["O", "18f", 0.0269, 0.5749, 0.9328]], "relaxed_in": "r²SCAN", "starting_structure": "a calculated one from the Materials Project"}, "ground_state": {"method": "r²SCAN", "program": "dft", "energy_above_hull_meV_per_atom": 18, "magnetic_order": "none"}, "notes_on_the_results": {"on_the_method": {"known_error": "We have no test on bands as narrow as its holes', whose masses depend strongly on the functional, and whose real carriers often hop as small polarons, while in our tests the electrons' masses of 12 semiconductors were 8% off HSE06's."}}, "run_times": {"this_property": ["r²SCAN single point with band energies, 4 runs (12 atoms, 64 k-points): from 4 s (bands at 1 k-point) to 14 s (bands at 77 k-points) on 4 vCPUs (AMD EPYC), summing to 30 s.", "r²SCAN single point with band energies, 3 runs (12 atoms, 64 k-points): from 7 s (bands at 205 k-points) to 22 s (bands at 320 k-points) on 16 vCPUs, summing to 44 s.", "BoltzTraP2, band interpolation and Boltzmann transport (12 atoms, 5 bands, 292 irreducible k-points): 12 s on 4 vCPUs (AMD EPYC).", "Together these used 15 vCPU-minutes."]}}